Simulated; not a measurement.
{"formula": "ZnPo", "space_group": "F-43m", "property": "infrared spectrum", "method": {"name": "r²SCAN+rVV10, from the harmonic vibrations at Γ and the Born charges, with the response to a field in r²SCAN", "program": "dft", "known_error": "In our tests of r²SCAN on 200 measured infrared and Raman lines of 41 crystals, half of the frequencies were within 1.6% and nine in ten within 7%, soft ones worst, but no intensity was compared with a measurement."}, "notes": ["By symmetry, the optical modes are T2, seen in both Raman and infrared spectra.", "The lines are at their harmonic, transverse frequencies. Stability away from Γ wasn't calculated. Intensities are areas, averaged over directions and for a mole of the formula as it's written. A relative one has the largest as 100. Only the main shares of the kinetic energy are given.", "The remaining notes are on the crystal's structure and ground state.", "Nearly all the compounds of Po from which the hull is built are copies of like elements' compounds, so a missing competing phase is likelier than usual.", "Without spin–orbit coupling, the gap in r²SCAN+rVV10 of a compound of Pb, Bi or Po can be far wider than the real one, as it is in PbTe and Bi₂Te₃.", "With spin–orbit coupling a gap in r²SCAN+rVV10 is usually too narrow, so it needn't be nearer the real one than the gap without."], "caution": "Some of these results are doubtful; see the notes after them.", "values": {"infrared_active_lines": 1, "strongest_line_cm-1": null}, "structure": {"cell": {"a": 6.288}, "sites": [["Zn", "4a", 0, 0, 0], ["Po", "4c", 0.25, 0.25, 0.25]], "relaxed_in": "r²SCAN+rVV10", "starting_structure": "a measured one from the Crystallography Open Database"}, "ground_state": {"method": "r²SCAN+rVV10", "program": "dft", "energy_above_hull_meV_per_atom": 0, "magnetic_order": "none"}, "notes_on_the_results": {"notes": ["In r²SCAN+rVV10 the least direct gap is only 0.17 eV, under our limit of 0.3 eV, below which the response to a field may not be converged. So the spectrum's numbers are only as calculated, and none but the number of lines counts as a value.", "The Born charges, as means over directions and each element's atoms, are 2.21 for Zn and −2.21 for Po. A flat surface's strongest phonon polariton, at which the permittivity is −1, lies at 178 cm⁻¹.", "The highest longitudinal wave lies at 180 cm⁻¹.", "Spin–orbit coupling closes the gap in r²SCAN+rVV10, so these values, which leave it out, may be far off."]}, "run_times": {"this_property": ["r²SCAN+rVV10 finite-difference Γ-point phonons with their ground state (2 atoms, 9×9×9 k-mesh): 26 s on 4 vCPUs (AMD EPYC 9R45).", "r²SCAN DFPT permittivity and Born charges with their ground state (2 atoms, 9×9×9 k-mesh, 12×12×12 non-uniform k-mesh for the field's response in a reduced basis): 1.7 min on 4 vCPUs (Intel Xeon 6975P-C).", "Together these used 8.6 vCPU-minutes."]}}